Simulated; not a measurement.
{"formula": "ZnTe", "space_group": "P6_3mc", "property": "point defect", "of": {"defect": "Te vacancy", "site": ["Te", "2b", "1/3", "2/3", 0.8438]}, "method": {"name": "r²SCAN+rVV10 supercell at one k-point, searched from several starting structures in PBEsol, corrected for its size, and set against HSE06's band edges", "program": "VASP 6.6.1, with our DFT code for the band edges and the permittivity, and pydefect 0.10.1 for the correction", "known_error": "Seven anion vacancies' levels were 0.6 eV from measured ones on average; formation energies were 0.5 eV off for Schottky and Frenkel pairs, nearly all in halides, and a like calculation of neutral oxygen vacancies was 0.8 eV off."}, "notes": ["Charges from +2 to −2 were calculated, in a supercell of 112 atoms whose images lie 11.4 Å apart. There, at one mean-value k-point, away from Γ, VASP relaxed 15 defect structures with PBEsol, and then, with r²SCAN+rVV10, the best at each charge that the defect held. A relaxation stops, often at its first step in the second functional, once it is predicted to gain under 4 meV more in the first or 8 meV in the second, and that gain is counted. One that runs out of steps may have up to 50 meV left. The size correction (after Kumagai and Oba) uses a static permittivity of 10.2 to 10.3 by axis. Of three sites it is on the one that is lowest at a charge of +2, by 0.03 and 0.06 eV in PBEsol. Its other charges were started only there, and on another site its levels may differ. Of the four sites that Te has, only three were calculated.", "Only the nearest neighbours are listed, so longer bonds may be left out.", "The remaining notes are on the crystal's structure and ground state.", "A crystal with this formula and space group has been made, but this one began from another, predicted structure, and needn't have the same arrangement of atoms.", "The gap in r²SCAN+rVV10 is typically 20 to 30% too narrow, by our tests.", "With spin–orbit coupling a gap in r²SCAN+rVV10 is usually too narrow, so it needn't be nearer the real one than the gap without."], "caution": "Some of these results are doubtful; see the notes after them.", "values": {"host_band_gap_eV": 2.33, "stable_charges": [2, 0, -2], "further_charges_may_be_stable": true, "transition_levels": [{"charges": "+2/0", "above_valence_band_eV": 0.81, "below_conduction_band_eV": 1.52}, {"charges": "0/-2", "above_valence_band_eV": 1.47, "below_conduction_band_eV": 0.85}], "formation_energy_with_fermi_level_at_valence_band_top_eV": {"+2": 0.77, "+1": 2.04, "0": 2.38, "-1": 4.01, "-2": 5.33}, "formation_energy_with_fermi_level_in_mid_gap_eV": 2.38, "growth_for_these_energies": {"favours_the_defect": "most", "chemical_potentials_from_elements_at_0_K_eV": {"Te": -1.06}, "in_equilibrium_with": ["elemental Zn"]}, "opposite_growth": {"chemical_potentials_from_elements_at_0_K_eV": {"Te": 0.0}, "in_equilibrium_with": ["elemental Te"], "adds_to_formation_energy_eV": 1.07}, "capture_of_a_carrier": {"charge_before": 1, "captures": "hole", "zero_phonon_line_eV": 1.27, "relaxation_energy_eV": 0.85, "mean_phonon_energy_meV": 12, "huang_rhys_factor": 74.1, "classical_barrier_to_nonradiative_capture_eV": 0.05, "emission_peak_if_radiative_eV": null, "emission_width_at_300_K_eV": null}}, "structure": {"cell": {"a": 4.297, "c": 28.127}, "sites": [["Zn", "2a", 0, 0, 0], ["Zn", "2b", "1/3", "2/3", 0.1248], ["Zn", "2b", "1/3", "2/3", 0.3752], ["Zn", "2b", "1/3", "2/3", 0.7499], ["Te", "2a", 0, 0, 0.0936], ["Te", "2b", "1/3", "2/3", 0.2184], ["Te", "2b", "1/3", "2/3", 0.4687], ["Te", "2b", "1/3", "2/3", 0.8438]], "relaxed_in": "r²SCAN+rVV10", "starting_structure": "a guess, made by putting other elements into another crystal's structure, and relaxing or resizing it with learned potentials"}, "ground_state": {"method": "r²SCAN+rVV10", "program": "our DFT code", "energy_above_hull_meV_per_atom": 0, "magnetic_order": "none"}, "notes_on_the_results": {"notes": ["Aligned by the mean electrostatic potential, HSE06's valence-band top lies 0.26 eV below r²SCAN+rVV10's, and its conduction-band bottom 0.22 eV above r²SCAN+rVV10's, whose gap is 1.85 eV with the supercell's settings. These values leave out spin–orbit coupling, which narrows the ground state's gap by 0.27 eV. Unless it is said below, a deep level stays put while those edges move, so its depth changes by that edge's shift.", "The level (+2/0) takes more than one electron at once (negative U), and there the charge +1 lies 0.46 eV higher. The level (0/−2) takes more than one electron at once (negative U), and there the charge −1 lies 0.15 eV higher.", "At a charge of +2, its 4 nearest Zn (at first 2.64 Å away) move about 0.6 Å outwards. At a charge of 0, one Zn atom nearby moves 1.0 Å towards the site, and then has 1 Zn at 2.53 Å and 2 Te at 2.77 Å, while 2 other Zn atoms move 0.5 to 0.8 Å. At a charge of −2, one Zn atom nearby moves 1.3 Å towards the site, and then has 1 Zn at 2.45 Å and 2 Te at 2.79 to 2.84 Å, while 2 other Zn atoms move 0.9 to 1.0 Å towards the site.", "At a charge of +1 the defect can capture a hole from the valence-band top, which frees 1.27 eV. The atoms then move, by 9.1 amu^½ Å in mass-weighted distance, and give 0.85 eV to phonons, so the emission peaks at 0.41 eV. By the forces that set off that motion, the phonons' mean energy is 12 meV, and so the Huang–Rhys factor is 74. That makes the band 0.23 eV wide at half its height in the cold, and 0.50 eV at 300 K. The two states' parabolas cross 0.05 eV up, which is the classical barrier to capture without light. Any error in HSE06's gap passes into these energies. This capture is at the level (+2/+1), 1.27 eV above the valence-band top and 1.06 eV below the conduction-band bottom. That isn't among the levels above, since the state at a charge of +1 misses being stable by 0.46 eV where it comes nearest. In that state, with one unpaired electron and 43% of the atoms' spin on one Zn, its 4 nearest Zn (at first 2.64 Å away) move by up to 0.5 Å outwards and 0.3 Å inwards. Stiff modes rule the phonons' mean energy, so the Huang–Rhys factor is a lower bound. By these energies so much of what the capture frees goes to phonons that it would hardly give light, so its peak and width are only for information. In our tests in GaN, this method's emission peaks were 0.15 to 0.9 eV too low.", "With the Fermi level at the conduction-band bottom, Zn on Te's site and a distant vacancy of Zn together cost 0.7 eV less, so there this vacancy may turn into such a pair.", "Another form of this crystal is 1 meV per atom lower, so this one may be unstable to a distortion that this supercell can't hold."]}, "run_times": {"this_property": ["Our DFT code, r²SCAN single point, 2 runs (16 atoms): 14 s (27 k-points) and 42 s (162 k-points) on 4 vCPUs (AMD EPYC).", "Our DFT code, r²SCAN single point with band energies (16 atoms, 27 k-points, bands at 32 k-points): 18 s on 16 vCPUs (AMD EPYC).", "Our DFT code, r²SCAN single point with band energies (16 atoms, 27 k-points, bands at 3 k-points): 12 s on 4 vCPUs (AMD EPYC).", "Our DFT code, HSE06 single point with band energies (16 atoms, 27 k-points, bands at 1 k-point): 2.3 min on 16 vCPUs (Intel Xeon).", "Our DFT code, r²SCAN single point with band energies (16 atoms, 49 k-points, bands at 4 k-points): 15 s on 4 vCPUs (Intel Xeon).", "Our DFT code, r²SCAN DFPT Γ-point phonons, permittivity and Born charges with their ground state (16 atoms, 49 k-points, 200-point k-mesh for the density and further k-points of its own for the field's response): 2.6 min on 16 vCPUs (Intel Xeon).", "pydefect, finite-size charge corrections, 18 runs: 2 to 4 s each on 4 vCPUs, summing to 46 s.", "Its runs, timed or not, include those on the perfect crystal, and any on an element, but not those behind its hull of competing phases."]}}